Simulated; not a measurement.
{"formula": "RuRh4Ga5", "space_group": "P4/mmm", "property": "plasma frequency and Fermi velocity", "method": {"name": "r²SCAN", "program": "The DFT code and BoltzTraP2 26.3.1", "known_error": "In our tests on 28 metals, its plasma frequencies missed the measured ones by 13% in the median and were mostly too high, most of all in the magnets Fe and FeSn, at 1.7 and 2.6 times the measured."}, "notes": ["BoltzTraP2 interpolated the bands from 952 irreducible k-points. The sums over the Fermi surface are at 300 K, without spin–orbit coupling. The plasma frequency is Drude's, unscreened. All electrons are taken to have one mean free path λ, which isn't calculated. Correlations that make electrons heavier are left out."], "values": {"plasma_frequency_eV": 4.33, "rms_fermi_velocity_1e5_m_per_s": 6.33, "resistivity_times_mean_free_path_1e-16_ohm_m2": 19.6, "lowest_plasma_frequency_eV": 3.97, "highest_plasma_frequency_eV": 4.51, "resistivity_times_mean_free_path_along_best_axis_1e-16_ohm_m2": 18.0, "resistivity_times_mean_free_path_along_worst_axis_1e-16_ohm_m2": 23.9}, "structure": {"cell": {"a": 3.005, "c": 14.964}, "sites": [["Ru", "1a", 0, 0, 0], ["Rh", "2g", 0, 0, 0.2013], ["Rh", "2g", 0, 0, 0.4003], ["Ga", "1d", 0.5, 0.5, 0.5], ["Ga", "2h", 0.5, 0.5, 0.0962], ["Ga", "2h", 0.5, 0.5, 0.2981]], "relaxed_in": "r²SCAN", "starting_structure": "a calculated one from the Open Quantum Materials Database"}, "ground_state": {"method": "r²SCAN", "program": "dft", "energy_above_hull_meV_per_atom": 14, "magnetic_order": "none"}, "notes_on_the_results": {"notes": ["The plasma frequency is 4.51 eV in the ab plane and 3.97 along c, with a root mean square of 4.33. On their own k-mesh, these sums have 0.24 states per eV and atom at the Fermi level.", "The resistivity times λ is 18.0 × 10⁻¹⁶ Ω m² in the ab plane and 23.9 along c, with a harmonic mean of 19.6."]}, "run_times": {"this_property": ["r²SCAN single point with band energies (10 atoms, 324 k-points, bands at 70 k-points): 18 s on 4 vCPUs (AMD EPYC).", "r²SCAN single point with band energies, 6 runs (10 atoms, 324 k-points): from 8 s (bands at 156 k-points) to 19 s (bands at 320 k-points) on 16 vCPUs (AMD EPYC), summing to 87 s.", "BoltzTraP2, band interpolation and Boltzmann transport, 4 runs (10 atoms, 13 bands): from 11 s (70 irreducible k-points) to 18 s (952 irreducible k-points) on 4 vCPUs (AMD EPYC), summing to 55 s.", "Together these used 28 vCPU-minutes."]}}